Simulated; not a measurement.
{"formula": "Sr3Cu2O4Cl2", "space_group": "I4/mmm", "property": "refractive index and optical absorption", "method": {"name": "r²SCAN by independent particles, moved to HSE06's gap, without excitons, local fields, phonons or spin–orbit coupling", "program": "dft", "known_error": "We have no test on magnets, and in our tests on 54 other crystals with direct gaps over 1.2 eV, it missed the refractive index measured below the gap by 3% on average."}, "notes": ["The onsets share the error of HSE06's gap. In our tests on nine magnetic oxides of copper, HSE06's gap was always wider than the measured one, by 1.4 eV on average.", "The remaining notes are on the crystal's structure and ground state.", "r²SCAN can choose the wrong magnetic order, or give one to a crystal that really has none."], "caution": "Some of these results are doubtful; see the notes after them.", "structure": {"cell": {"a": 3.938, "c": 22.696}, "sites": [["Sr", "2a", 0, 0, 0], ["Sr", "4e", 0, 0, 0.1497], ["Cu", "4e", 0, 0, 0.4256], ["O", "8g", 0, 0.5, 0.0761], ["Cl", "4e", 0, 0, 0.2979]], "relaxed_in": "r²SCAN", "starting_structure": "a calculated one, made by putting other elements into a structure from the Materials Project or the Crystallography Open Database and relaxing it with the learned potential PET-OMat"}, "values": {"refractive_index_at_long_wavelengths": 2.12, "electronic_permittivity": 4.48, "refractive_index_at_589_nm": 2.27, "refractive_index_at_589_nm_by_polarisation": {"across c": 2.45, "along c": 1.87}, "birefringence_at_long_wavelengths": 0.405, "birefringence_at_589_nm": 0.581, "abbe_number": null, "onset_of_direct_absorption_at_1_per_μm_eV": 3.39, "onset_above_band_gap_eV": 0.94, "onset_of_direct_absorption_at_10_per_μm_eV": 3.39, "direct_absorption_at_589_nm_per_μm": 0, "efficiency_of_an_ideal_solar_cell_0.5_μm_thick_by_direct_absorption_percent": 1.2}, "ground_state": {"method": "r²SCAN", "program": "dft", "energy_above_hull_meV_per_atom": 0, "magnetic_order": "antiferromagnetic"}, "notes_on_the_results": {"notes": ["Every transition is moved up by 2.19 eV, which makes the least direct gap 3.39 eV, as in HSE06. The band gap in HSE06 is 2.45 eV, and without phonons nothing is absorbed between the two.", "The transition across r²SCAN's least direct gap is forbidden or nearly so: its Kane energy 2|p|²/m is under 0.01 eV. The first transition at that point whose mean Kane energy is 1 eV or more lies 2.23 eV higher. But absorption is strong just above that gap, so the transition across the least direct gap doesn't describe the edge.", "The polarisations' onsets lie close together: their spread, from where one reaches 1 per μm to where all do, is 0.07 eV.", "Up to 10 eV, the mean ε₂, smoothed by 0.1 eV, has peaks of 14 at 3.5 eV, 1.7 at 4.6 eV and 1.7 at 7.2 eV.", "The mean index rises by 0.1653 from 656 to 486 nm, for an Abbe number of 7.7, which doesn't count, since with phonons the crystal would absorb some of that light across its indirect gap.", "Sunlight (AM1.5G) offers 6.8 mA/cm² above the band gap of 2.45 eV, of which a film 500 nm thick on a mirror, with no reflection at its front, absorbs 0.6 by direct transitions. With only the radiative loss of a perfect absorber with that gap, a film's efficiency would be 1.2%. With so indirect a gap a real film also absorbs with a phonon's help, as silicon does, and could be far more efficient. That is as uncertain as the absorption near the edge.", "The shift exceeds the gap that it corrects, so the strength of the absorption near the edge is uncertain. Where that absorption is strong, the index is uncertain too, even at long wavelengths. In a magnet one shift for all transitions is crude, and those within an ion's own shell, which colour many such crystals, are missing.", "The remaining notes are on the crystal's structure and ground state.", "Without a U, the gap in r²SCAN of a compound with moments on an open d shell can be several times too narrow."]}, "run_times": {"this_property": ["HSE06 single point with band energies (22 atoms, 20 k-points, bands at 5 k-points, spin-polarised): 65 s on 16 vCPUs (Intel Xeon).", "r²SCAN single point with independent-particle optics (22 atoms, 128 k-points, 32-point k-mesh for the optics, 209 bands, k·p interpolation between the k-points, spin-polarised): 72 s on 16 vCPUs (Intel Xeon).", "r²SCAN single point with independent-particle optics (22 atoms, 128 k-points, 1 k-point for the optics, 60 empty bands, spin-polarised): 46 s on 16 vCPUs (AMD EPYC).", "Together these used 49 vCPU-minutes."]}}